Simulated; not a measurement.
{"formula": "FeV2S4", "space_group": "P1", "property": "magnetic ground state among collinear orders", "method": {"name": "r²SCAN", "program": "dft", "known_error": "On insulators without a U in our tests, it told rightly whether a magnet has a net moment or is an antiferromagnet in 124 of 135, missed measured ordered moments by 0.4 μB on average, and gave an order to 9 of 22 that really have none. Its competing phases and elements may have used any of our builds. Put on one zero, their energies agreed within 0.13 meV per atom in nine of ten, but about one magnetic run in fifty ended in another state."}, "notes": ["The moments are spins alone, and a site's is that within a sphere whose radius is about 0.4 of its atom's shortest bond.", "A label such as Fe1 counts that element's sites, in the structure's order.", "r²SCAN's large moments can open a gap in a chalcogenide or pnictide of Fe, Co or Ni that is really a metal, as FeSe is, though a real gap may also be over twice as wide."], "caution": "Some of these results are doubtful; see the notes after them.", "values": {"magnetic_order": "ferrimagnetic", "kind_of_order_is_decided_in_this_method": true, "net_moment_μB_per_formula_unit": 0.0, "site_moments_μB": {"Fe1": 3.34, "Fe2": 3.48, "Fe3": -3.48, "Fe4": 3.35, "V1": 1.67, "V2": -1.63, "V3": -1.7, "V4": 1.64, "V5": -1.66, "V6": -1.61, "V7": -1.86, "V8": -1.61, "S1": -0.07, "S3": 0.16, "S4": 0.14, "S5": 0.11, "S6": 0.13, "S8": -0.05, "S9": 0.09, "S10": 0.11, "S11": -0.03, "S12": 0.07, "S13": 0.08, "S15": 0.14, "S16": 0.12}, "list_of_orders": [{"order": "the ground state's order (spins opposed in all of the Fe2–V2 pairs at 2.78 Å, all of the Fe4–V3 pairs at 2.85 Å, all of the Fe3–V1 pairs at 2.96 Å, none of the V5–V7 pairs at 3.01 Å, all of the V3–V4 pairs at 3.14 Å, all of the Fe4–V3 pairs at 4.41 Å, all of the Fe2–V2 pairs at 4.46 Å and all of the Fe4–V3 pairs at 4.49 Å)", "energy_meV_per_magnetic_atom": -142}, {"order": "spins opposed in all of the Fe2–V2 pairs at 2.78 Å, none of the Fe4–V3 pairs at 2.85 Å, all of the Fe3–V1 pairs at 2.96 Å, none of the V5–V7 pairs at 3.01 Å, all of the V3–V4 pairs at 3.14 Å, none of the Fe4–V3 pairs at 4.41 Å, all of the Fe2–V2 pairs at 4.46 Å and none of the Fe4–V3 pairs at 4.49 Å", "energy_meV_per_magnetic_atom": -122}, {"order": "Fe opposed to V (spins opposed in all of the Fe2–V2 pairs at 2.78 Å, all of the Fe4–V3 pairs at 2.85 Å, all of the Fe3–V1 pairs at 2.96 Å, none of the V5–V7 pairs at 3.01 Å, none of the V3–V4 pairs at 3.14 Å, all of the Fe4–V3 pairs at 4.41 Å, all of the Fe2–V2 pairs at 4.46 Å and all of the Fe4–V3 pairs at 4.49 Å)", "energy_meV_per_magnetic_atom": -120}, {"order": "parallel spins", "energy_meV_per_magnetic_atom": 0}]}, "structure": {"cell": {"a": 6.503, "b": 6.695, "c": 11.966, "alpha": 88.64, "beta": 89.22, "gamma": 63.08}, "sites": [["Fe", "1a", 0, 0, 0], ["Fe", "1a", 0.0322, 0.4452, 0.2296], ["Fe", "1a", 0.2901, 0.1851, 0.4856], ["Fe", "1a", 0.5468, 0.9078, 0.7523], ["V", "1a", 0.0512, 0.8993, 0.4809], ["V", "1a", 0.2613, 0.7082, 0.2394], ["V", "1a", 0.301, 0.6516, 0.7245], ["V", "1a", 0.5123, 0.4619, 0.4904], ["V", "1a", 0.5495, 0.3925, 0.9745], ["V", "1a", 0.7637, 0.2236, 0.7411], ["V", "1a", 0.778, 0.6958, 0.9752], ["V", "1a", 0.8072, 0.1379, 0.2267], ["S", "1a", 0.1452, 0.5508, 0.5671], ["S", "1a", 0.1579, 0.0425, 0.6508], ["S", "1a", 0.16, 0.5658, 0.0656], ["S", "1a", 0.1705, 0.0585, 0.155], ["S", "1a", 0.4021, 0.3, 0.8158], ["S", "1a", 0.3951, 0.7887, 0.9026], ["S", "1a", 0.4144, 0.3198, 0.3174], ["S", "1a", 0.4144, 0.8109, 0.3994], ["S", "1a", 0.6522, 0.537, 0.1455], ["S", "1a", 0.6486, 0.0485, 0.0672], ["S", "1a", 0.6635, 0.0751, 0.5711], ["S", "1a", 0.6655, 0.5684, 0.6483], ["S", "1a", 0.897, 0.7982, 0.3184], ["S", "1a", 0.9043, 0.2882, 0.3981], ["S", "1a", 0.917, 0.8285, 0.8167], ["S", "1a", 0.9087, 0.3273, 0.8974]], "relaxed_in": "r²SCAN", "starting_structure": "a calculated one from the Alexandria database"}, "ground_state": {"method": "r²SCAN", "program": "dft", "energy_above_hull_meV_per_atom": 22}, "notes_on_the_results": {"notes": ["By their coarse meshes of k-points, the list's energies can be several meV off.", "The crystal's relaxation moved far from the starting structure.", "Spins are opposed in all of the Fe2–V2 pairs at 2.78 Å and in all of the Fe3–V4 pairs at 2.82 Å.", "This is the lowest state found from 79 collinear starts. The list's distances and energies, per Fe or V atom, are from rougher runs with fewer k-points, on one structure close to the final one. With the two compared states relaxed and with the full k-points, this state lies 90 meV per Fe or V atom below parallel spins. The list leaves out further states, from −120 up."]}}